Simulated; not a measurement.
{"formula": "BeO", "space_group": "P6_3/m", "property": "surface energy and band edges", "of": {"face": "(1 0 -1 1)", "termination": "BeO, with BeO at 0.43 Å and BeO at 0.66 Å beneath it as cut"}, "method": {"name": "r²SCAN on a slab, with HSE06 for the band edges that are marked so", "program": "dft", "known_error": "In our tests on ten faces, ionisation energies were on average 0.4 eV off in HSE06 and 0.8 in r²SCAN, and up to 1.1 and 1.7 too low (MgO), and seven faces' affinities 0.3 and 0.4 eV off on average, and up to 0.9 and 1.2; the surface energy is untested."}, "notes": ["The band edges are the crystal's own, and leave out the face's states in the gap.", "The cut breaks 15.2 Be–O (1.63 Å) bonds per nm², for the two new faces together.", "The slab is bare and stoichiometric. A learned potential (PET-OMat) chose its cut and starting positions, from which r²SCAN relaxed it, with its middle held. A reconstruction may have been missed.", "The remaining notes are on the crystal's structure and ground state.", "The gap in r²SCAN is typically 20 to 30% too narrow, by our tests."], "caution": "Some of these results are doubtful; see the notes after them.", "structure": {"cell": {"a": 6.389, "c": 2.746}, "sites": [["Be", "6h", 0.0667, 0.4051, 0.25], ["O", "6h", 0.0907, 0.6866, 0.25]], "relaxed_in": "r²SCAN", "starting_structure": "a calculated one from the Alexandria database", "slab": {"atoms": 96, "thickness_A": 19.7, "surface_cell": {"a": 6.39, "b": 6.95, "gamma": 62.7}}}, "values": {"surface_energy_J_per_m2": 1.26, "ionisation_energy_eV": 7.7, "electron_affinity_eV": 0.61, "ionisation_energy_hse06_eV": 8.5, "electron_affinity_hse06_eV": 0.19, "gap_at_face_eV": 6.41, "filled_surface_states_above_valence_top_eV": 0.23, "empty_surface_states_below_conduction_bottom_eV": 0.44, "tensile_surface_stress_averaged_over_directions_N_per_m": -0.9, "outer_atoms_move_out_from_slab_middle_A": {"Be": -0.29, "O": -0.08}}, "measured": ["Measured on BeO (P63mc): electron affinity 1.5 eV."], "ground_state": {"method": "r²SCAN", "program": "dft", "energy_above_hull_meV_per_atom": 72, "magnetic_order": "none"}, "notes_on_the_results": {"notes": ["The lowest of the face's empty states lies only 1.05 eV under the vacuum level, and so may reach well outside the face.", "The gap is wider than any in our tests, so the band edges may be off by more than in those.", "The remaining notes are on the crystal's structure and ground state.", "The crystal lies 72 meV per atom above another structure of this formula, a measured one (COD 9008861) in space group P6_3mc."]}, "run_times": {"this_property": ["The learned potential PET-OMat, first guess at the structure, which DFT may not use (12 atoms): 8 s on 4 vCPUs (Intel Xeon).", "The learned potential PET-OMat, screening and relaxations of candidate slabs, 3 runs (at most 128 atoms): from 37 s (1 face) to 4.2 min (12 faces) on 16 vCPUs, summing to 7.0 min.", "r²SCAN relaxation in a fixed cell, 6 runs (cell with vacuum): from 6 s (24 atoms, 18 k-points, 4 steps) to 19 s (96 atoms, 9 k-points, 3 steps) on 16 vCPUs (AMD EPYC), summing to 62 s.", "r²SCAN single point, 7 runs: from 5 s (12 atoms, 144 k-points) to 14 s (24 atoms, 32 k-points, cell with vacuum) on 4 vCPUs (AMD EPYC), summing to 60 s.", "r²SCAN single point, 5 runs (cell with vacuum): from 7 s (36 atoms, 32 k-points) to 19 s (60 atoms, 12 k-points) on 16 vCPUs (AMD EPYC), summing to 59 s.", "r²SCAN single point with band energies, 3 runs (cell with vacuum): from 13 s (72 atoms, 16 k-points, bands at 8 k-points) to 29 s (96 atoms, 12 k-points, bands at 20 k-points) on 16 vCPUs (AMD EPYC), summing to 59 s.", "r²SCAN single point with band energies, 2 runs (12 atoms, bands at 1 k-point): 4 s (63 k-points) and 5 s (128 k-points) on 4 vCPUs (AMD EPYC).", "HSE06 single point with band energies (12 atoms, 63 k-points, bands at 2 k-points): 8 s on 16 vCPUs (AMD EPYC).", "HSE06 single point, 3 runs (cell with vacuum): from 10 s (48 atoms, 4 k-points) to 25 s (60 atoms, 4 k-points) on 16 vCPUs (AMD EPYC), summing to 46 s.", "Together these used 3.0 vCPU-hours.", "These runs were for 3 cuts of its faces together."]}}